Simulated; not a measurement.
{"formula": "LaBO3", "space_group": "Pnma", "property": "infrared spectrum", "method": {"name": "r²SCAN, from the harmonic vibrations at Γ and the Born charges", "program": "dft", "known_error": "In our tests of r²SCAN on 200 measured infrared and Raman lines of 41 crystals, half of the frequencies were within 1.6% and nine in ten within 7%, soft ones worst, but no intensity was compared with a measurement."}, "notes": ["By symmetry, the optical modes are 9Ag + 6B1g + 9B2g + 6B3g, seen in Raman spectra alone; 8B1u + 5B2u + 8B3u, seen in infrared spectra alone; and 6Au, seen in neither.", "The lines are at their harmonic, transverse frequencies. Stability away from Γ wasn't calculated. Intensities are areas, averaged over directions and for a mole of the formula as it's written. A relative one has the largest as 100, and is null where symmetry forbids the line. Brackets give the direction of the field that is absorbed. Only the main shares of the kinetic energy are given. A line with no motion named may still stretch bonds.", "The remaining notes are on the crystal's structure and ground state.", "The gap in r²SCAN is typically 20 to 30% too narrow, by our tests."], "caution": "Some of these results are doubtful; see the notes after them.", "values": {"infrared_active_lines": 21, "strongest_line_cm-1": 1268, "its_intensity_km_per_mol": 1193, "total_intensity_km_per_mol": 4113, "highest_polar_longitudinal_frequency_cm-1": 1389, "lines": [{"frequency_cm-1": 102, "symmetry": "Au", "relative_intensity": null, "raman_active": false, "kinetic_energy": "La 99%"}, {"frequency_cm-1": 109, "symmetry": "B1g", "relative_intensity": null, "raman_active": true, "kinetic_energy": "La 81%"}, {"frequency_cm-1": 110, "symmetry": "Ag", "relative_intensity": null, "raman_active": true, "kinetic_energy": "La 90%"}, {"frequency_cm-1": 112, "symmetry": "B1u (∥ c)", "relative_intensity": 0, "raman_active": false, "kinetic_energy": "La 90%"}, {"frequency_cm-1": 120, "symmetry": "B3g", "relative_intensity": null, "raman_active": true, "kinetic_energy": "La 97%"}, {"frequency_cm-1": 122, "symmetry": "B2g", "relative_intensity": null, "raman_active": true, "kinetic_energy": "La 96%"}, {"frequency_cm-1": 127, "symmetry": "B2u (∥ b)", "relative_intensity": 4, "raman_active": false, "kinetic_energy": "O 93%", "motion": "turns BO₃ groups"}, {"frequency_cm-1": 140, "symmetry": "Ag", "relative_intensity": null, "raman_active": true, "kinetic_energy": "La 98%"}, {"frequency_cm-1": 150, "symmetry": "Au", "relative_intensity": null, "raman_active": false, "kinetic_energy": "O 92%", "motion": "stretches La–O"}, {"frequency_cm-1": 169, "symmetry": "B3u (∥ a)", "relative_intensity": 18, "raman_active": false, "kinetic_energy": "La 62%, O 30%"}, {"frequency_cm-1": 171, "symmetry": "B3g", "relative_intensity": null, "raman_active": true, "kinetic_energy": "O 92%", "motion": "turns BO₃ groups"}, {"frequency_cm-1": 176, "symmetry": "B1g", "relative_intensity": null, "raman_active": true, "kinetic_energy": "O 98%", "motion": "turns BO₃ groups"}, {"frequency_cm-1": 181, "symmetry": "B1u (∥ c)", "relative_intensity": 17, "raman_active": false, "kinetic_energy": "O 71%, La 21%"}, {"frequency_cm-1": 184, "symmetry": "Ag", "relative_intensity": null, "raman_active": true, "kinetic_energy": "O 82%", "motion": "shifts BO₃ groups"}, {"frequency_cm-1": 184, "symmetry": "B2u (∥ b)", "relative_intensity": 3, "raman_active": false, "kinetic_energy": "O 93%", "motion": "turns BO₃ groups"}, {"frequency_cm-1": 192, "symmetry": "B2g", "relative_intensity": null, "raman_active": true, "kinetic_energy": "La 100%"}, {"frequency_cm-1": 203, "symmetry": "B3g", "relative_intensity": null, "raman_active": true, "kinetic_energy": "O 91%", "motion": "stretches La–O"}, {"frequency_cm-1": 204, "symmetry": "Au", "relative_intensity": null, "raman_active": false, "kinetic_energy": "O 91%", "motion": "stretches La–O"}, {"frequency_cm-1": 209, "symmetry": "B3u (∥ a)", "relative_intensity": 14, "raman_active": false, "kinetic_energy": "La 65%, O 28%"}, {"frequency_cm-1": 212, "symmetry": "B2u (∥ b)", "relative_intensity": 36, "raman_active": false, "kinetic_energy": "O 75%, La 19%", "motion": "stretches La–O"}, {"frequency_cm-1": 214, "symmetry": "Ag", "relative_intensity": null, "raman_active": true, "kinetic_energy": "O 76%, B 19%", "motion": "shifts BO₃ groups"}, {"frequency_cm-1": 221, "symmetry": "B1g", "relative_intensity": null, "raman_active": true, "kinetic_energy": "O 74%, La 15%", "motion": "shifts BO₃ groups"}, {"frequency_cm-1": 230, "symmetry": "B3u (∥ a)", "relative_intensity": 0, "raman_active": false, "kinetic_energy": "O 82%, B 17%", "motion": "shifts BO₃ groups"}, {"frequency_cm-1": 238, "symmetry": "B2g", "relative_intensity": null, "raman_active": true, "kinetic_energy": "O 91%", "motion": "turns BO₃ groups"}, {"frequency_cm-1": 244, "symmetry": "B1u (∥ c)", "relative_intensity": 24, "raman_active": false, "kinetic_energy": "O 79%, La 18%", "motion": "turns BO₃ groups"}, {"frequency_cm-1": 256, "symmetry": "B1g", "relative_intensity": null, "raman_active": true, "kinetic_energy": "O 98%", "motion": "turns BO₃ groups"}, {"frequency_cm-1": 271, "symmetry": "B2g", "relative_intensity": null, "raman_active": true, "kinetic_energy": "O 78%, B 19%", "motion": "shifts BO₃ groups"}, {"frequency_cm-1": 272, "symmetry": "Au", "relative_intensity": null, "raman_active": false, "kinetic_energy": "O 100%", "motion": "turns BO₃ groups"}, {"frequency_cm-1": 297, "symmetry": "B3g", "relative_intensity": null, "raman_active": true, "kinetic_energy": "O 98%", "motion": "turns BO₃ groups"}, {"frequency_cm-1": 310, "symmetry": "Ag", "relative_intensity": null, "raman_active": true, "kinetic_energy": "O 95%", "motion": "turns BO₃ groups"}, {"frequency_cm-1": 329, "symmetry": "B2g", "relative_intensity": null, "raman_active": true, "kinetic_energy": "O 84%, B 16%", "motion": "shifts BO₃ groups"}, {"frequency_cm-1": 334, "symmetry": "B3u (∥ a)", "relative_intensity": 0, "raman_active": false, "kinetic_energy": "O 98%", "motion": "turns BO₃ groups"}, {"frequency_cm-1": 345, "symmetry": "B1u (∥ c)", "relative_intensity": 0, "raman_active": false, "kinetic_energy": "O 77%, B 23%", "motion": "shifts BO₃ groups"}, {"frequency_cm-1": 571, "symmetry": "Au", "relative_intensity": null, "raman_active": false, "kinetic_energy": "O 91%", "motion": "bends BO₃ groups"}, {"frequency_cm-1": 582, "symmetry": "B3g", "relative_intensity": null, "raman_active": true, "kinetic_energy": "O 91%", "motion": "bends BO₃ groups"}, {"frequency_cm-1": 584, "symmetry": "B2u (∥ b)", "relative_intensity": 2, "raman_active": false, "kinetic_energy": "O 91%", "motion": "bends BO₃ groups"}, {"frequency_cm-1": 588, "symmetry": "Ag", "relative_intensity": null, "raman_active": true, "kinetic_energy": "O 91%", "motion": "bends BO₃ groups"}, {"frequency_cm-1": 597, "symmetry": "B1g", "relative_intensity": null, "raman_active": true, "kinetic_energy": "O 91%", "motion": "bends BO₃ groups"}, {"frequency_cm-1": 601, "symmetry": "B1u (∥ c)", "relative_intensity": 4, "raman_active": false, "kinetic_energy": "O 91%", "motion": "bends BO₃ groups"}, {"frequency_cm-1": 622, "symmetry": "B2g", "relative_intensity": null, "raman_active": true, "kinetic_energy": "O 95%", "motion": "bends BO₃ groups"}, {"frequency_cm-1": 629, "symmetry": "B3u (∥ a)", "relative_intensity": 0, "raman_active": false, "kinetic_energy": "O 90%", "motion": "bends BO₃ groups"}, {"frequency_cm-1": 702, "symmetry": "B3u (∥ a)", "relative_intensity": 20, "raman_active": false, "kinetic_energy": "B 80%, O 20%", "motion": "bends BO₃ groups"}, {"frequency_cm-1": 703, "symmetry": "Ag", "relative_intensity": null, "raman_active": true, "kinetic_energy": "B 80%, O 20%", "motion": "bends BO₃ groups"}, {"frequency_cm-1": 774, "symmetry": "B2g", "relative_intensity": null, "raman_active": true, "kinetic_energy": "B 79%, O 21%", "motion": "bends BO₃ groups"}, {"frequency_cm-1": 778, "symmetry": "B1u (∥ c)", "relative_intensity": 0, "raman_active": false, "kinetic_energy": "B 77%, O 23%", "motion": "bends BO₃ groups"}, {"frequency_cm-1": 936, "symmetry": "B2g", "relative_intensity": null, "raman_active": true, "kinetic_energy": "O 100%", "motion": "stretches B–O symmetrically"}, {"frequency_cm-1": 944, "symmetry": "B3u (∥ a)", "relative_intensity": 2, "raman_active": false, "kinetic_energy": "O 100%", "motion": "stretches B–O symmetrically"}, {"frequency_cm-1": 946, "symmetry": "B1u (∥ c)", "relative_intensity": 0, "raman_active": false, "kinetic_energy": "O 100%", "motion": "stretches B–O symmetrically"}, {"frequency_cm-1": 947, "symmetry": "Ag", "relative_intensity": null, "raman_active": true, "kinetic_energy": "O 100%", "motion": "stretches B–O symmetrically"}, {"frequency_cm-1": 1241, "symmetry": "Au", "relative_intensity": null, "raman_active": false, "kinetic_energy": "B 75%, O 25%", "motion": "stretches B–O antisymmetrically"}, {"frequency_cm-1": 1253, "symmetry": "B3g", "relative_intensity": null, "raman_active": true, "kinetic_energy": "B 74%, O 26%", "motion": "stretches B–O antisymmetrically"}, {"frequency_cm-1": 1268, "symmetry": "B2u (∥ b)", "relative_intensity": 100, "raman_active": false, "kinetic_energy": "B 76%, O 24%", "motion": "stretches B–O antisymmetrically"}, {"frequency_cm-1": 1275, "symmetry": "B1g", "relative_intensity": null, "raman_active": true, "kinetic_energy": "B 76%, O 24%", "motion": "stretches B–O antisymmetrically"}, {"frequency_cm-1": 1282, "symmetry": "Ag", "relative_intensity": null, "raman_active": true, "kinetic_energy": "B 74%, O 26%", "motion": "stretches B–O antisymmetrically"}, {"frequency_cm-1": 1285, "symmetry": "B1u (∥ c)", "relative_intensity": 99, "raman_active": false, "kinetic_energy": "B 76%, O 24%", "motion": "stretches B–O antisymmetrically"}, {"frequency_cm-1": 1290, "symmetry": "B3u (∥ a)", "relative_intensity": 0, "raman_active": false, "kinetic_energy": "B 72%, O 28%", "motion": "stretches B–O antisymmetrically"}, {"frequency_cm-1": 1377, "symmetry": "B2g", "relative_intensity": null, "raman_active": true, "kinetic_energy": "B 72%, O 28%", "motion": "stretches B–O antisymmetrically"}]}, "structure": {"cell": {"a": 5.864, "b": 5.116, "c": 8.266}, "sites": [["La", "4c", 0.2436, 0.25, 0.0845], ["B", "4c", 0.0825, 0.25, 0.7395], ["O", "4c", 0.0958, 0.25, 0.5742], ["O", "8d", 0.0869, 0.0183, 0.8236]], "relaxed_in": "r²SCAN", "starting_structure": "a measured one from the Crystallography Open Database"}, "ground_state": {"method": "r²SCAN", "program": "dft", "energy_above_hull_meV_per_atom": 0, "magnetic_order": "none"}, "notes_on_the_results": {"notes": ["The second strongest line, at 1285 cm⁻¹, is 99% as strong as the strongest, so a small error could make them change places.", "The Born charges, as means over directions and each element's atoms, are 4.16 for La, 2.00 for B and −2.05 for O."]}, "run_times": {"this_property": ["r²SCAN DFPT Γ-point phonons, permittivity and Born charges with their ground state (20 atoms, 36 k-points, further k-points of its own for the field's response): 32 s on 16 vCPUs (AMD EPYC)."]}}